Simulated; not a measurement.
{"series": "Loss of NEt2 from M(NEt2)5 as a radical, in the gas", "what_changes": "the central atom, M", "about": "These values are gathered from the members' own records, and the series may have further members that aren't given here. A pair of members is compared in the methods that have both. The methods disagree on it if two put it in opposite orders, each by more than any stated margin, and it's otherwise too close to tell if one is within that margin. Signs are counted likewise. A percentage is null where the mean size is within the margin. Agreement between methods doesn't show that they're right.", "quantities": [{"quantity": "the reaction's enthalpy at 298 K, in kJ/mol", "methods_and_checks": ["Single points, in Gaussian bases, on PBE0-D3(BJ) structures, with shared vibrational and spin–orbit terms. CCSD(T) is in a triple-zeta basis, with MP2's correction to quadruple zeta. A member may never have been made. The check that follows covers only the members that are marked as within it. On 30 measured transition metals' bond enthalpies (nearly all to F, Cl or methyl, and none of them to Zr or Hf), ωB97M-V is off by a mean of 18 kJ/mol (4.8%), and passes the marks that were set beforehand."], "members": [{"member": "Nb(NEt2)5", "ωB97M-V": 188.7, "PBE0-D3(BJ)": 175.2, "r²SCAN-D4": 188.9, "ωB97M(2)": 215.8}, {"member": "Ta(NEt2)5", "ωB97M-V": 257.1, "PBE0-D3(BJ)": 242.2, "r²SCAN-D4": 247.7, "ωB97M(2)": 276.6}, {"member": "Mo(NEt2)5", "ωB97M-V": 75.8, "PBE0-D3(BJ)": 81.2, "r²SCAN-D4": 106.0, "ωB97M(2)": 108.2}, {"member": "W(NEt2)5", "ωB97M-V": 161.6, "PBE0-D3(BJ)": 155.6, "r²SCAN-D4": 166.0, "ωB97M(2)": 178.1}], "agreement": {"margin": 4.0, "all methods": {"on_each_member's_sign": {"agree": 4, "disagree": 0}, "on_each_pair's_order": {"agree": 6, "disagree": 0}}, "PBE0-D3(BJ) against ωB97M-V": {"on_each_member's_sign": {"agree": 4, "disagree": 0}, "on_each_pair's_order": {"agree": 6, "disagree": 0}, "mean_difference": -7.25, "mean_absolute_difference_as_percent_of_the_mean_size": 5.8, "mean_absolute_difference_in_changes_between_members_as_percent_of_their_mean_size": 12.0}, "r²SCAN-D4 against ωB97M-V": {"on_each_member's_sign": {"agree": 4, "disagree": 0}, "on_each_pair's_order": {"agree": 6, "disagree": 0}, "mean_difference": 6.35, "mean_absolute_difference_as_percent_of_the_mean_size": 6.5, "mean_absolute_difference_in_changes_between_members_as_percent_of_their_mean_size": 21.5}, "ωB97M(2) against ωB97M-V": {"on_each_member's_sign": {"agree": 4, "disagree": 0}, "on_each_pair's_order": {"agree": 6, "disagree": 0}, "mean_difference": 23.9, "mean_absolute_difference_as_percent_of_the_mean_size": 14.0, "mean_absolute_difference_in_changes_between_members_as_percent_of_their_mean_size": 9.7}}}, {"quantity": "the length of the bond that breaks, in Å", "methods_and_checks": ["Relaxed in PBE0-D3(BJ), in the DFT code. On 33 measured gas-phase bond lengths, PBE0-D3(BJ) is off by a mean of 0.009 Å (0.5%), and passes the marks that were set beforehand."], "members": [{"member": "Nb(NEt2)5", "PBE0-D3(BJ)": 2.06}, {"member": "Ta(NEt2)5", "PBE0-D3(BJ)": 2.073}, {"member": "Mo(NEt2)5", "PBE0-D3(BJ)": 2.047}, {"member": "W(NEt2)5", "PBE0-D3(BJ)": 2.035}]}]}